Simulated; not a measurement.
{"formula": "Ca2Y", "space_group": "Cmcm", "property": "orbital make-up of the electronic states", "method": {"name": "r²SCAN, with Löwdin's projections of the states", "program": "our DFT code", "known_error": "In our tests on 61 crystals, our DFT code and VASP agreed within 0.05 eV on a centre and 1 point on a share nine times in ten, but another choice of orbitals often changes a share by 10 to 60% of itself, and typically moves a centre by 0.1 eV, or by 0.3 for an early metal's d and 0.7 for a metal's p."}, "notes": ["Our DFT code projects the states on free atoms' orbitals, made orthogonal by Löwdin's method, and our own script averages over energy, so counts and shares are approximate.", "A shell's centre is the mean energy of the middle 80% of its filled states, over all its element's atoms, and its marks are the means around their 10% and 90% points. Its count includes its share of the bonds, so a formally empty shell has one too.", "Energies are from the Fermi level, and states are counted down to −17 eV. A shell may have gaps between its marks, so its centre is a mean and needn't be a level. Weight in a distant band can pull a mark far out, and the centre too.", "Densities of states are of both spins, and are converged to about 5%, except beside narrow peaks and in dips. Those at the Fermi level are averaged over about 0.1 eV, so beside a steep edge they take in its tail.", "The rest of the states lies in shells that aren't named, such as most elements' outer s, or in no orbital, as between the atoms. Most metals' empty p shells aren't projected on, so their neighbours' counts and shares take in part of that weight.", "The empty d shell of Ca is projected on for the shares, and not for the counts.", "The d shells of Ca and Y are wide enough to take in part of the neighbours' states, so their weight in the filled states and at the Fermi level can be too high.", "The remaining notes are on the crystal's structure and ground state.", "r²SCAN can give a metal moments that are too large, or that the real one lacks, and can choose the wrong order."], "caution": "The crystal's structure or ground state is in some doubt; see the notes after the results.", "structure": {"cell": {"a": 3.794, "b": 20.106, "c": 6.105}, "sites": [["Ca", "4c", 0, 0.061, 0.25], ["Ca", "4c", 0, 0.3815, 0.25], ["Y", "4c", 0, 0.7246, 0.25]], "relaxed_in": "r²SCAN", "starting_structure": "a calculated one from the Alexandria database"}, "values": {"filled_shells": {"Y 4d": {"electrons_per_atom": 2.2, "centre_eV": -0.69, "lower_mark_eV": -1.7, "upper_mark_eV": -0.1}}, "states_at_the_fermi_level_per_eV_per_atom": 0.99, "mean_states_per_eV_per_atom_in_ranges_from_the_fermi_level": {"−1.5 to 0 eV": 0.98, "−0.3 to 0 eV": 1.22, "0 to 0.3 eV": 0.91, "0 to 1.5 eV": 1.27}, "shares_at_the_fermi_level_percent": {"Ca 3d": 44, "Y 4d": 38, "the rest": 18}, "states_at_the_fermi_level_per_eV_per_atom_of_its_element": {"Ca 3d": 0.65, "Y 4d": 1.12}}, "ground_state": {"method": "r²SCAN", "program": "our DFT code", "energy_above_hull_meV_per_atom": 65, "magnetic_order": "antiferromagnetic"}, "notes_on_the_results": {"notes": ["Within 1.5 eV of the Fermi level the density of states, per eV and atom and averaged over about 0.1 eV, is highest (1.78) at the upper end of that range. Within 1.5 eV of the Fermi level it is lowest (0.61) at the lower end of that range.", "The remaining notes are on the crystal's structure and ground state.", "Another structure of this formula, one built by analogy in space group P-3m1, lies 26 meV per atom below the crystal.", "In its magnetic order, a distortion strains the crystal by up to 0.6% and shifts atoms by up to 0.04 Å, which is averaged out in the structure that is given."]}, "run_times": {"this_property": ["Our DFT code, r²SCAN single point with density of states, 2 runs (12 atoms, 300 k-points, 1,944-point k-mesh for the density of states, spin-polarised): 3.8 to 4.0 min each on 16 vCPUs (AMD EPYC).", "Of these, the runs added for the analysis of the shells (methods run: r²SCAN) used 65 vCPU-minutes.", "Of these, the runs added for the analysis of the Fermi level (methods run: r²SCAN) used 61 vCPU-minutes.", "A calculation may also rest on runs that weren't added for it."]}}